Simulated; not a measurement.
{"formula": "Cs2KCr2Br7", "space_group": "I4/mmm", "property": "orbital make-up of the electronic states", "method": {"name": "r²SCAN+U+rVV10 (U = 1 eV on Cr), with Löwdin's projections of the states", "program": "our DFT code", "known_error": "In our tests on eleven compounds of Cr to Ni, VASP's U, which acts on other orbitals than our DFT code's, gave the d states 1 to 9 points more of the valence edge, in one made the lowest empty state another band's, and moved the d states' centre up by up to 0.4 eV and the anion's p down by up to 0.6 in the five where those were compared, while another choice of orbitals often changes a share by 10 to 60% of itself."}, "notes": ["Our DFT code projects the states on free atoms' orbitals, made orthogonal by Löwdin's method, and our own script averages over energy, so counts and shares are approximate.", "A shell's centre is the mean energy of the middle 80% of its filled states, over all its element's atoms, and its marks are the means around their 10% and 90% points. Its count includes its share of the bonds, so a formally empty shell has one too.", "Energies are from the Fermi level, and states are counted down to −17 eV. A shell may have gaps between its marks, so its centre is a mean and needn't be a level. Weight in a distant band can pull a mark far out, and the centre too.", "The U lowers the filled states of the shell that it acts on and raises the empty ones, so these figures depend on its size.", "Densities of states are of both spins, and are converged to about 5%, except beside narrow peaks and in dips. Those at the Fermi level are averaged over about 0.1 eV, so beside a steep edge they take in its tail.", "The empty d shells of Cs and K aren't projected on, though those of Ca, Sr and Ba are. So the other atoms' figures take in part of that weight, and can read up to about a fifth higher than they would beside one of those three.", "The rest of the states lies in shells that aren't named, such as most elements' outer s, or in no orbital, as between the atoms. Most metals' empty p shells aren't projected on, so their neighbours' counts and shares take in part of that weight.", "These states are calculated without spin–orbit coupling, which would split Br 4p and Cs 5p.", "The remaining notes are on the crystal's structure and ground state.", "r²SCAN+U+rVV10 can choose the wrong magnetic order, or give one to a crystal that really has none."], "caution": "The crystal's structure or ground state is in some doubt; see the notes after the results.", "values": {"filled_shells": {"Cs 5p": {"electrons_per_atom": 6.0, "centre_eV": -8.56, "lower_mark_eV": -8.6, "upper_mark_eV": -8.4}, "K 3p": {"electrons_per_atom": 6.0, "centre_eV": -14.17, "lower_mark_eV": -14.2, "upper_mark_eV": -14.1}, "Cr 3d": {"electrons_per_atom": 4.7, "centre_eV": -2.32, "lower_mark_eV": -4.5, "upper_mark_eV": -0.6}, "Br 4p": {"electrons_per_atom": 5.6, "centre_eV": -3.36, "lower_mark_eV": -4.9, "upper_mark_eV": -2.1}}, "states_at_the_fermi_level_per_eV_per_atom": 0.18, "mean_states_per_eV_per_atom_in_ranges_from_the_fermi_level": {"−1.5 to 0 eV": 0.13, "−0.3 to 0 eV": 0.21, "0 to 0.3 eV": 0.15, "0 to 1.5 eV": 0.11}, "shares_at_the_fermi_level_percent": {"Cr 3d": 68, "Br 4p": 24, "the rest": 8}, "states_at_the_fermi_level_per_eV_per_atom_of_its_element": {"Cr 3d": 0.72, "Br 4p": 0.071}}, "structure": {"cell": {"a": 5.274, "c": 27.753}, "sites": [["Cs", "4e", 0, 0, 0.181], ["K", "2a", 0, 0, 0], ["Cr", "4e", 0, 0, 0.4056], ["Br", "2b", 0, 0, 0.5], ["Br", "4e", 0, 0, 0.3107], ["Br", "8g", 0, 0.5, 0.09]], "relaxed_in": "r²SCAN+U+rVV10 (U = 1 eV on Cr)", "starting_structure": "a calculated one from the Alexandria database"}, "ground_state": {"method": "r²SCAN+U+rVV10", "program": "our DFT code", "energy_above_hull_meV_per_atom": 43, "magnetic_order": "ferromagnetic", "kind_of_order_is_decided_in_this_method": false}, "notes_on_the_results": {"notes": ["Within 1.5 eV of the Fermi level the density of states, per eV and atom and averaged over about 0.1 eV, is highest (1.31) at the lower end of that range. Unaveraged, it is under 0.002, as in a gap or a very light band, from about −1.45 to −1.05 eV.", "The remaining notes are on the crystal's structure and ground state.", "The magnetic order is undecided, since the lowest states are too close to rank with confidence.", "The Cr ions lie on a symmetry axis and, by a rough count from the net moment, may have their d level partly filled, and no run started from a Jahn–Teller distortion that alternates from ion to ion. So r²SCAN+U+rVV10 could have missed a gap that needs such a distortion, or an order of the orbitals or charges.", "The electrons with a U may settle in several states, and this is the lowest that a search found in this cell.", "The crystal comes out as a metal with its U, which suits insulators: a U favours moments, and an order of charges or orbitals that would open a gap can be missed."]}, "run_times": {"this_property": ["Our DFT code, r²SCAN+U+rVV10 single point with density of states (12 atoms, 7×7×7 k-mesh, 13×13×13 k-mesh for the density of states, spin-polarised): 55 s on 16 vCPUs (AMD EPYC)."]}}